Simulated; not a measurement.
{"formula": "Bi2Ge2Se5", "space_group": "P-3m1", "property": "Seebeck coefficient against doping and temperature", "of": {"carriers": "holes"}, "method": {"name": "Boltzmann equation at a constant relaxation time, on r²SCAN's bands with spin–orbit coupling and without rVV10", "program": "The DFT code and BoltzTraP2 26.3.1", "known_error": "In our tests on 18 doped crystals with gaps under 1 eV in r²SCAN, it missed 76 measured coefficients by 24 μV/K in the median, and nine in ten by under 100. Our checks add no k-points between the lines that a note describes, so a value can occasionally be off by several times what they show, above all where many bands cross near an edge, as in a supercell."}, "notes": ["Each mass is that of one parabolic band with as many holes and the same conductivity or Seebeck coefficient. Those are of the holes alone, and count the undoped crystal's own among them.", "The values without an axis are for grains of all orientations side by side.", "While one sign of carrier conducts, the coefficient depends on how the relaxation time changes with energy, and not on its length. The second set of values has scattering in proportion to the density of states, which in doped crystals missed measurements by more, nearly always falling short, and sometimes had the wrong sign.", "Doping only moves the Fermi level in the static crystal's bands, which is crude at 10²¹ per cm³. Phonon drag and polarons are left out, and whether the crystal can be so doped or so heated isn't calculated.", "The remaining notes are on the crystal's structure and ground state.", "The ground state's two gaps alone don't show whether spin–orbit coupling has inverted the bands.", "Without spin–orbit coupling, the gap in r²SCAN+rVV10 of a compound of Pb, Bi or Po can be far wider than the real one, as it is in PbTe and Bi₂Te₃.", "With spin–orbit coupling a gap in r²SCAN+rVV10 is usually too narrow, unless the bands are inverted, so it needn't be nearer the real one than the gap without."], "caution": "Some of these results are doubtful; see the notes after them.", "structure": {"cell": {"a": 4.061, "c": 16.313}, "sites": [["Bi", "2c", 0, 0, 0.3151], ["Ge", "2d", "1/3", "2/3", 0.0974], ["Se", "1a", 0, 0, 0], ["Se", "2d", "1/3", "2/3", 0.4128], ["Se", "2d", "1/3", "2/3", 0.8072]], "relaxed_in": "r²SCAN+rVV10", "starting_structure": "a calculated one, made by putting other elements into a structure from the Materials Project or the Crystallography Open Database and relaxing it with the learned potential PET-OMat"}, "values": {"net_doping_per_cm3": [1e+18, 1e+19, 1e+20, 1e+21], "seebeck_coefficient_microvolt_per_K": {"300 K": [497, 309, 151, 71], "600 K": [159, 379, 260, 112], "900 K": [88, 161, 293, 140]}, "seebeck_coefficient_with_scattering_by_density_of_states_microvolt_per_K": {"300 K": [337, 176, 61, 3], "600 K": [-164, 53, 133, 28], "900 K": [-124, -112, 82, 60]}, "seebeck_coefficient_by_axis_microvolt_per_K": {"a": {"300 K": [492, 307, 154, 78], "600 K": [79, 361, 268, 120], "900 K": [25, 102, 292, 146]}, "c": {"300 K": [506, 313, 146, 58], "600 K": [407, 414, 246, 96], "900 K": [338, 354, 296, 124]}}, "conductivity_over_relaxation_time_1e18_per_ohm_m_s": {"300 K": [0.093, 0.91, 7.9, 53], "600 K": [0.38, 0.75, 6.1, 45], "900 K": [1.6, 1.7, 4.9, 37]}, "conductivity_over_relaxation_time_by_axis_1e18_per_ohm_m_s": {"a": {"300 K": [0.089, 0.86, 7.4, 53], "600 K": [0.43, 0.74, 5.9, 46], "900 K": [2.0, 2.0, 5.0, 39]}, "c": {"300 K": [0.1, 1.0, 9.1, 52], "600 K": [0.28, 0.76, 6.5, 42], "900 K": [0.99, 1.2, 4.8, 34]}}, "undoped_seebeck_coefficient_microvolt_per_K": {"300 K": 34, "600 K": 96, "900 K": 79}, "undoped_seebeck_coefficient_with_scattering_by_density_of_states_microvolt_per_K": {"300 K": -347, "600 K": -175, "900 K": -125}, "undoped_seebeck_coefficient_by_axis_microvolt_per_K": {"a": {"300 K": -75, "600 K": 14, "900 K": 17}, "c": {"300 K": 394, "600 K": 382, "900 K": 335}}, "undoped_conductivity_over_relaxation_time_1e18_per_ohm_m_s": {"300 K": 0.0093, "600 K": 0.37, "900 K": 1.6}, "undoped_conductivity_over_relaxation_time_by_axis_1e18_per_ohm_m_s": {"a": {"300 K": 0.011, "600 K": 0.43, "900 K": 2.0}, "c": {"300 K": 0.0065, "600 K": 0.25, "900 K": 0.97}}, "undoped_carriers_of_each_sign_per_cm3": {"300 K": 4.5e+16, "600 K": 2.8e+18, "900 K": 1.7e+19}, "fermi_level_below_the_valence_band_top_eV": {"300 K": [-0.06, 0.0, 0.08, 0.21], "600 K": [-0.16, -0.1, 0.02, 0.18], "900 K": [-0.2, -0.18, -0.06, 0.15]}, "conductivity_mass_in_electron_masses": {"300 K": [0.3, 0.31, 0.35, 0.53], "600 K": [0.43, 0.43, 0.46, 0.63], "900 K": [0.59, 0.59, 0.6, 0.76]}, "seebeck_mass_in_electron_masses": {"300 K": [1.1, 1.1, 1.3, 2.5], "600 K": [1.6, 1.6, 1.7, 2.1], "900 K": [1.8, 1.8, 1.8, 1.8]}, "highest_power_factor_over_relaxation_time_1e10_W_per_m_K2_s": {"300 K": 28, "600 K": 61, "900 K": 76}, "doping_at_that_power_factor_per_cm3": {"300 K": 7e+20, "600 K": 6e+20, "900 K": 6e+20}, "seebeck_coefficient_at_that_power_factor_microvolt_per_K": {"300 K": 82, "600 K": 145, "900 K": 173}, "with_a_coefficient_of_at_least_100_microvolt_per_K": {"highest_power_factor_over_relaxation_time_1e10_W_per_m_K2_s": {"300 K": 24}, "doping_at_that_power_factor_per_cm3": {"300 K": 4e+20}, "seebeck_coefficient_at_that_power_factor_microvolt_per_K": {"300 K": 101}}, "gap_of_these_bands_eV": 0.25}, "ground_state": {"method": "r²SCAN+rVV10", "program": "dft", "energy_above_hull_meV_per_atom": 41, "magnetic_order": "none"}, "notes_on_the_results": {"notes": ["The undoped crystal's own electrons and holes change the coefficient by 10 μV/K or more up to 10¹⁹ per cm³ at 600 K and up to 10²⁰ at 900 K, and the second set's often at heavier doping and lower temperature too. Those values hang on the gap, and on giving electrons and holes the same relaxation time. r²SCAN usually makes a gap too narrow. HSE06 gives these bands a gap of 0.39 eV.", "The bands have a gap of 0.25 eV, against a gap of 0.62 eV without spin–orbit coupling.", "The sums count the calculated bands' states within 1.2 eV of the band edges, with BoltzTraP2's limit on the Fermi function's argument (fd._FD_XMAX) set to 60. For the second set, our script finds the mean squared velocity at each energy in bins of 0.005 meV, on up to eight randomly shifted k-meshes.", "BoltzTraP2 interpolated the bands from 1,790 k-points that symmetry leaves distinct, and misses further points near the edges by about 1 meV. The crystal's lattice planes lie up to 16.3 Å apart, so each k-point near a band edge was put on a line of 16 across the zone, at right angles to those planes. As a check, the sums were repeated with lines of half as many, and with a Fourier series that is smoother from one line to the next, and on a coarser mesh of the interpolated bands, each time with other random shifts. That changes the given tables of Seebeck coefficients and conductivities by 1% or less, with a coefficient's size taken as at least 86 μV/K and at most 500.", "The undoped values hang on the gap, and the coefficient above all on the assumption that electrons and holes have the same relaxation time. At 300, 600 and 900 K the two sets disagree even in its sign, so the bands alone don't settle it. At 300 K they hold only for a perfect crystal, since a real one's defects can outnumber so few carriers.", "The highest power factor is sought among the dopings of 10¹⁷ to 10²¹ per cm³ that give the coefficient the carriers' own sign, and leave the Fermi level within 0.5 eV of the gap. At 300 K its coefficient is under 100 μV/K in size, so the carriers' own conduction of heat would leave a poor thermoelectric."]}, "run_times": {"this_property": ["r²SCAN single point, 2 runs (9 atoms): 10 s (72 k-points) and 11 s (225 k-points) on 4 vCPUs (AMD EPYC).", "r²SCAN single point with band energies (9 atoms, 144 k-points, bands at 95 k-points): 12 s on 16 vCPUs (AMD EPYC).", "r²SCAN single point with band energies, 2 runs (9 atoms, 144 k-points): 12 s (bands at 20 k-points) and 13 s (bands at 15 k-points) on 4 vCPUs (AMD EPYC).", "r²SCAN+SOC single point with band energies, 11 runs (9 atoms, 98 k-points): from 11 s (bands at 3 k-points) to 96 s (bands at 227 k-points) on 16 vCPUs, summing to 7.5 min.", "BoltzTraP2, band interpolation and Boltzmann transport, 4 runs (9 atoms, 7 bands): from 40 s (902 irreducible k-points) to 73 s (1,790 irreducible k-points) on 4 vCPUs (AMD EPYC), summing to 3.8 min.", "Together these used 2.4 vCPU-hours."]}}